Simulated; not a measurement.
{"formula": "Na2NiVF7", "space_group": "Imma", "property": "refractive index and optical absorption", "method": {"name": "r²SCAN+U by independent particles, moved to HSE06's gap, without excitons, local fields, phonons or spin–orbit coupling", "program": "dft", "known_error": "We have no test on magnets, and in our tests on 54 other crystals with direct gaps over 1.2 eV, it missed the refractive index measured below the gap by 3% on average."}, "notes": ["The onsets share the error of HSE06's gap. In our tests on 44 magnetic insulators of 3d metals, HSE06 missed the measured gap, mostly an edge of absorption, by 0.7 eV on average, and was usually too wide.", "Coordinates of k are in the reciprocal axes of the conventional cell.", "The remaining notes are on the crystal's structure and ground state.", "In our tests on five chlorides and bromides, the gap in r²SCAN with a U was up to 1.5 eV too narrow. We have tested no fluoride, whose gap may be several eV too narrow.", "r²SCAN+U can choose the wrong magnetic order, or give one to a crystal that really has none."], "caution": "Some of these results are doubtful; see the notes after them.", "structure": {"cell": {"a": 7.221, "b": 10.253, "c": 7.434}, "sites": [["Na", "4a", 0, 0, 0], ["Na", "4c", 0.25, 0.25, 0.25], ["Ni", "4d", 0.25, 0.25, 0.75], ["V", "4b", 0, 0, 0.5], ["F", "4e", 0, 0.25, 0.8518], ["F", "8h", 0, 0.0913, 0.2691], ["F", "16j", 0.2014, 0.1167, 0.5608]], "relaxed_in": "r²SCAN+U (U = 2.4 eV on Ni and 1 eV on V)", "starting_structure": "a calculated one from the Materials Project"}, "values": {"refractive_index_at_long_wavelengths": 1.46, "electronic_permittivity": 2.12, "refractive_index_at_589_nm": 1.47, "refractive_index_at_589_nm_by_polarisation": {"along a": 1.47, "along b": 1.47, "along c": 1.46}, "birefringence_at_long_wavelengths": 0.012, "birefringence_at_589_nm": 0.012, "abbe_number": 66, "onset_of_direct_absorption_at_1_per_μm_eV": 5.45, "onset_above_band_gap_eV": 1.81, "onset_of_direct_absorption_at_10_per_μm_eV": 5.52, "direct_absorption_at_589_nm_per_μm": 0, "efficiency_of_an_ideal_solar_cell_0.5_μm_thick_by_direct_absorption_percent": 0.1}, "ground_state": {"method": "r²SCAN+U", "program": "dft", "energy_above_hull_meV_per_atom": 7, "magnetic_order": "ferrimagnetic"}, "notes_on_the_results": {"notes": ["Every transition is moved up by 1.84 eV, which makes the least direct gap 3.64 eV, as in HSE06. That is also its band gap.", "The transition across r²SCAN+U's least direct gap, at the zone-boundary point k = (0, 1, 0), is forbidden or nearly so: its Kane energy 2|p|²/m is under 0.01 eV. No transition at that point up to 3.0 eV higher has a mean Kane energy of 1 eV.", "Direct absorption that is under 1 per μm, but can still matter in a thick piece, begins at the least direct gap of 3.64 eV.", "The polarisations' onsets lie close together: their spread, from where one reaches 1 per μm to where all do, is 0.03 eV.", "Up to 11 eV, the mean ε₂, smoothed, has peaks of 0.31 at 5.6 eV, 0.63 at 7.8 eV and 2.2 at 10.5 eV.", "The shift exceeds the gap that it corrects, so the strength of the absorption near the edge is uncertain. Where that absorption is strong, the index is uncertain too, even at long wavelengths. In a magnet one shift for all transitions is crude, and those within an ion's own shell, which colour many such crystals, are missing."]}, "run_times": {"this_property": ["HSE06 single point with band energies (22 atoms, 3×3×3 k-mesh, bands at 5 k-points, spin-polarised): 86 s on 16 vCPUs (AMD EPYC).", "r²SCAN+U single point with independent-particle optics, 2 runs (22 atoms, 192 k-points, spin-polarised): 39 s (1 k-point for the optics, 51 empty bands) and 11 min (82 empty bands) on 16 vCPUs (AMD EPYC).", "Together these used 3.4 vCPU-hours."]}}